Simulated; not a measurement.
{"subject": "InP with B on 1.56% of the In sites (3.1×10²⁰ cm⁻³)", "series": ["Dopants on 1.56% of the In sites of InP (3.1×10²⁰ cm⁻³)", "B on In in InP"], "host": {"name": "InP", "space_group": "F-43m", "conventional_vectors_ang": {"a": [5.886, 0.0, 0.0], "b": [0.0, 5.886, 0.0], "c": [0.0, 0.0, 5.886]}, "about": "Its lattice was relaxed beforehand in our DFT code, with r²SCAN+rVV10.", "conduction_edge_at": "Γ", "valence_edge_at": "Γ"}, "cell": {"about": "One neutral dopant in a periodic cell with the undoped lattice, so the dopants form an ordered array, all of them substitutional, with no pairs, clusters or compensating defects. It doesn't show whether so much can be dissolved, or how much of it would be active in a real sample. In particular, one neutral dopant can't form a negative DX centre by taking another's electron.", "formula": "In63P64B", "nearest_dopants_apart_ang": 16.6, "vectors_ang": [[0.0, 11.771, 11.771], [11.771, 0.0, 11.771], [11.771, 11.771, 0.0]]}, "structure": {"method": "r²SCAN in VASP 6.6.1 (our patched build), on a k-mesh of 3×3×3, through Γ, with our own optimiser. PBEsol first relaxed 6 starts with no symmetry in a cell of 64 atoms: the dopant on its site, with its neighbours moved out or in, with a bond broken in either of two ways, and shaken. r²SCAN then relaxed the lowest few there, each with the symmetry that it nearly had, and the best once more with no symmetry and a bond stretched. The lowest, and up to three others that might be lower at this concentration, were then relaxed in this cell. A form with less symmetry is taken only if it's lower by about 0.03 eV. In r²SCAN, a dopant whose valence differs from the replaced atom's began with a moment, and unless one is given lost it, or was lower without it. A hybrid's own relaxation, which wasn't run, might trap a carrier that this leaves free.", "site": "In site, beside 4 P", "point_group": "-43m", "keeps_the_site's_symmetry": true, "dopant's_move_ang": 0.0, "bonds_ang": ["P 2.096", "P 2.096", "P 2.096", "P 2.096"], "the_replaced_atom's_bonds_ang": ["P 2.549", "P 2.549", "P 2.549", "P 2.549"], "atoms_near_the_dopant_ang": ["B 0.000 0.000 0.000", "P 1.210 -1.210 -1.210", "P -1.210 1.210 -1.210", "P -1.210 -1.210 1.210", "P 1.210 1.210 1.210", "In 2.849 2.849 -0.006", "In -2.849 -2.849 -0.006", "In 2.849 -0.006 2.849", "In 0.006 -2.849 2.849", "In -2.849 -0.006 -2.849", "In 0.006 2.849 -2.849", "In -0.006 2.849 2.849", "In -2.849 0.006 2.849", "In -2.849 2.849 0.006", "In -0.006 -2.849 -2.849", "In 2.849 0.006 -2.849", "In 2.849 -2.849 0.006"]}, "lattice_strain": {"method": "r²SCAN in VASP 6.6.1 (our patched build): the doped cell's stress, less the undoped cell's and corrected for the plane waves' cutoff and the forces left on its atoms, over the host's stiffness. This is the strain that would free the cell, to first order, averaged over the dopant's orientations. It includes the free carriers' own effect. The bands below are at the undoped lattice, and the gap's further change is the undoped host's under this strain, in r²SCAN.", "known_error": "Against measured lattices, for 17 dopants in Si, Ge, diamond, GaAs, GaSb and two oxides, the median error in the strain over the dopants' density was 0.25 Å³, or 9%, with every sign right, which passed our check. In those oxides, Nb's in SrTiO₃ was 1% too large, and Sn's in In₂O₃ 37% too small. It has no layered host.", "mean_linear_strain_percent": -0.357, "linear_strain_over_the_dopants'_density_ang3": -11.66, "gap's_further_change_eV": 0.063}, "bands": {"method": "Each method is a self-consistent run in VASP 6.6.1 (our patched build) on the structure above, with a Gaussian smearing of 0.08 eV and no spin–orbit coupling. Our own script unfolds its orbitals by projecting them on the host's Bloch states. A doped cell's band edge is where most of the weight of the host's edge state has gone, so the dopant's own states may lie in the gap beyond it. Where the dopant splits degenerate states, an edge or valley is the mean of those that fold onto one k-point of the cell. Changes are from the same cell with no dopant, and an edge's own shift is against the mean potential at the cores of the host's atoms beyond the dopant's neighbours. A share on an atom is that of the weight within all the atoms' spheres. Carriers count as free where over half of their orbital (or 35%, if that gives a whole number of them) lies on the host's few states nearest the edge, or nearly all on its nearest dozen, and the edge itself holds some. Two filled orbitals that share one such state evenly count as one. The plane waves reach 330 eV, with the PAW files B_GW, In_d_GW and P_GW. The array folds host states near the conduction edge onto each other, and the dopant's self-consistent potential mixes them. The scattering potential is the root-mean-square matrix element between those that first become nearly level, about 0.88 eV from the edge and 0.93 Å⁻¹ apart, times the cell's volume. Where a second band is nearly level at the same wavevector, the mean includes the element with it too, which may be zero by symmetry. In the Born approximation the rate of scattering between them goes as its square. It isn't a mobility, and says nothing of scattering between other states. It's left out where the dopant mixes them strongly with further levels.", "known_error": "For 11 isovalent dopants in tetrahedral hosts and In₂O₃, HSE06's change of gap, with the lattice free, always had the measured sign, and a median error of 0.02 eV, or 18% (15 to 34% in the meta-GGAs). It missed our check on the differences between one host's dopants. In our tests on F in ZnO and Al in Si, a cutoff of 620 eV with finer grids moved the meta-GGAs' change of gap, Fermi level and mass by at most 1%. For Al in 54 atoms of Si, a finer k-mesh moved HSE06's by 3%, 1% and under 1%. The array's shape matters. For 147 dopants in two shapes of cell, scaled to one concentration, r²SCAN's change of gap differed by a median of 0.012 eV (28% of it), and for one in ten by over 0.04 eV, or more than its own size. ", "r²SCAN, a meta-GGA": {"k_mesh": "3×3×3, through Γ", "spin": "It was run without spin.", "outcome": "It gives no free carriers.", "gap_change_eV": -0.091, "conduction_edge": {"shift_eV": -0.092, "weight_kept_percent": 91, "on_the_dopant_percent": 1.7, "split_between": [{"shift_eV": -0.092, "weight_percent": 91}, {"shift_eV": 0.551, "weight_percent": 7}]}, "valence_edge": {"shift_eV": -0.001, "weight_kept_percent": 97, "on_the_dopant_percent": 0.1}, "gap_between_the_cell's_filled_and_empty_bands_at_the_k_points_run_eV": 0.984, "conduction_band_at_the_level_that_one_electron_for_each_dopant_would_reach": {"slope_over_the_undoped_band's": 0.96, "at_each_pair_of_k_points": [1.01, 0.88, 0.98, 0.98], "with_only_the_seven_nearest_put_down_to_the_array": 0.98, "with_the_array's_own_slowing": 0.96, "weight_kept_percent": 91, "on_the_dopant_percent": 2.4, "mostly_in_its_shell": "p", "on_the_replaced_atom_when_undoped_percent": 0.9}, "scattering_potential_for_electrons_eV_ang3": 220.0}, "TASK, a meta-GGA made for band gaps": {"k_mesh": "3×3×3, through Γ", "spin": "It was run without spin.", "outcome": "It gives no free carriers.", "gap_change_eV": -0.138, "conduction_edge": {"shift_eV": -0.137, "weight_kept_percent": 83, "on_the_dopant_percent": 2.9, "split_between": [{"shift_eV": -0.137, "weight_percent": 83}, {"shift_eV": 0.376, "weight_percent": 14}]}, "valence_edge": {"shift_eV": 0.001, "weight_kept_percent": 98, "on_the_dopant_percent": 0.1}, "gap_between_the_cell's_filled_and_empty_bands_at_the_k_points_run_eV": 1.676, "scattering_potential_for_electrons_eV_ang3": 250.0}, "LAK, a meta-GGA made for gaps and bonding": {"k_mesh": "3×3×3, through Γ", "spin": "It was run without spin.", "outcome": "It gives no free carriers.", "gap_change_eV": -0.122, "conduction_edge": {"shift_eV": -0.119, "weight_kept_percent": 86, "on_the_dopant_percent": 2.3, "split_between": [{"shift_eV": -0.119, "weight_percent": 86}, {"shift_eV": 0.449, "weight_percent": 12}]}, "valence_edge": {"shift_eV": 0.003, "weight_kept_percent": 97, "on_the_dopant_percent": 0.1}, "gap_between_the_cell's_filled_and_empty_bands_at_the_k_points_run_eV": 1.477, "scattering_potential_for_electrons_eV_ang3": 250.0}, "no_result": {"HSE06": "It wasn't run in this cell."}, "agreement": "The methods agree on the number of free carriers. At the undoped lattice the gap narrows in r²SCAN, TASK and LAK."}, "run_times": ["PBEsol relaxation of a doped cell in VASP, 6 runs (64 atoms): 220 to 603 s each on 8 vCPUs (AMD EPYC, Intel Xeon).", "r²SCAN relaxation of a doped cell in VASP (64 atoms): 810 s on 16 vCPUs (AMD EPYC).", "r²SCAN relaxation of a doped cell in VASP, 2 runs (64 to 128 atoms): 2,204 to 5,219 s each on 32 vCPUs (AMD EPYC).", "r²SCAN bands of the doped cell in VASP (128 atoms): 3,552 s on 32 vCPUs (Intel Xeon).", "r²SCAN bands of the undoped cell in VASP (128 atoms): 4,084 s on 32 vCPUs (AMD EPYC).", "TASK bands of the doped cell in VASP (128 atoms): 5,088 s on 32 vCPUs (AMD EPYC).", "TASK bands of the undoped cell in VASP (128 atoms): 3,160 s on 32 vCPUs (AMD EPYC).", "LAK bands of the doped cell in VASP (128 atoms): 3,908 s on 32 vCPUs (AMD EPYC).", "LAK bands of the undoped cell in VASP (128 atoms): 3,393 s on 32 vCPUs (AMD EPYC).", "r²SCAN stress of the doped cell in VASP (128 atoms): 3,848 s on 32 vCPUs (AMD EPYC).", "r²SCAN stress of the undoped cell in VASP (128 atoms): 2,832 s on 32 vCPUs (AMD EPYC)."]}